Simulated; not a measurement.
{"formula": "VMn2Rh3", "space_group": "Pmmm", "property": "magnetic ground state among collinear orders", "method": {"name": "r²SCAN", "program": "dft", "known_error": "On metals of V to Ni other than oxides and halides in our tests, it told rightly whether a magnet has a net moment or is an antiferromagnet in 82 of 96, made strong magnets' net moments 14% too large on average, and gave moments to 13 of 22 that have no magnetic order. Its competing phases and elements may have used any of our builds. Put on one zero, their energies agreed within 0.13 meV per atom in nine of ten, but about one magnetic run in fifty ended in another state."}, "notes": ["The moments are spins alone, and a site's is that within a sphere whose radius is about 0.4 of its atom's shortest bond.", "A label such as Rh1 counts that element's sites, in the structure's order.", "The polarisation is averaged over about 0.1 eV.", "Moments that are too large can reverse the polarisation's sign, as they do in iron.", "In our tests r²SCAN made most magnetic metals' net moments too large, a few by over half. A weak moment can be several times too large, and even a large one may not be real.", "r²SCAN's large moments on Mn made several metals' volumes over 5% too large in our tests."], "caution": "Some of these results are doubtful; see the notes after them.", "structure": {"cell": {"a": 2.802, "b": 3.467, "c": 8.465}, "sites": [["V", "1a", 0, 0, 0], ["Mn", "2q", 0, 0, 0.3378], ["Rh", "1h", 0.5, 0.5, 0.5], ["Rh", "2t", 0.5, 0.5, 0.1623]], "relaxed_in": "r²SCAN", "starting_structure": "a calculated one from the Alexandria database"}, "values": {"magnetic_order": "ferrimagnetic", "kind_of_order_is_decided_in_this_method": true, "net_moment_μB_per_formula_unit": 0.49, "magnetisation_T": 0.07, "site_moments_μB": {"V": 0.56, "Mn": [3.8, -3.8], "Rh1": -0.04, "Rh2": -0.03}, "spin_polarisation_at_fermi_level_percent": 8, "list_of_orders": [{"order": "spins opposed in none of the Mn–Mn pairs at 2.75 Å, none at 3.15 Å and all at 5.72 Å", "energy_meV_per_magnetic_atom": -19.3}, {"order": "spins opposed in none of the Mn–Mn pairs at 2.75 Å, half at 3.15 Å and none at 5.72 Å", "energy_meV_per_magnetic_atom": -15.2}, {"order": "the ground state's order (spins opposed in all of the Mn–Mn pairs at 2.75 Å, half at 3.15 Å and all at 5.72 Å)", "energy_meV_per_magnetic_atom": -11.8}, {"order": "spins opposed in all of the Mn–Mn pairs at 2.75 Å, none at 3.15 Å and all at 5.72 Å", "energy_meV_per_magnetic_atom": -6.1}, {"order": "parallel spins", "energy_meV_per_magnetic_atom": 0}]}, "ground_state": {"method": "r²SCAN", "program": "dft", "energy_above_hull_meV_per_atom": 22}, "notes_on_the_results": {"notes": ["By their coarse meshes of k-points, the list's energies can be several meV off.", "The crystal's relaxation began in space group P4/mmm with 6 atoms in the primitive cell, and didn't keep that symmetry.", "Spins are opposed in all of the Mn–Mn pairs at 2.75 Å and in all at 2.80 Å.", "This is the lowest state found from 26 collinear starts. The list's distances and energies, per V or Mn atom, are from rougher runs with fewer k-points, on one structure from earlier in the search, far from the final one. With the two compared states relaxed and with the full k-points, this state lies 10.1 meV per V or Mn atom below parallel spins. The order that is lowest in the list ends 8.8 meV per V or Mn atom above this one. The list leaves out further states, from +23 up."]}}